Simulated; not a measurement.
{"formula": "CaLaAgF6", "space_group": "P3", "property": "Seebeck coefficient against doping and temperature", "of": {"carriers": "holes"}, "method": {"name": "Boltzmann equation at a constant relaxation time, on HSE06's bands with spin–orbit coupling, as our own script fitted them to its levels and r²SCAN's", "program": "The DFT code and BoltzTraP2 26.3.1", "known_error": "In our only tests with gaps over 1 eV in r²SCAN, on three oxides and TiCoSb, whose gaps reach 2.2 eV, it fell short of all 14 measured coefficients, typically by a third."}, "notes": ["BoltzTraP2 interpolated the bands from 105 k-points that symmetry leaves distinct, and misses further points near the edges by about 2 meV.", "Each mass is that of one parabolic band with as many holes and the same conductivity or Seebeck coefficient.", "The values without an axis are for grains of all orientations side by side.", "While one sign of carrier conducts, the coefficient depends on how the relaxation time changes with energy, and not on its length. The second set of values has scattering in proportion to the density of states, which in doped crystals missed measurements by more, nearly always falling short, and sometimes had the wrong sign.", "Doping only moves the Fermi level in the static crystal's bands, which is crude at 10²¹ per cm³. Phonon drag and polarons are left out, and whether the crystal can be so doped or so heated isn't calculated.", "The remaining notes are on the crystal's structure and ground state.", "r²SCAN puts Cu's and Ag's filled d levels too high, so such a compound's gap is typically 1 to 2 eV too narrow, and can close."], "caution": "Some of these results are doubtful; see the notes after them.", "structure": {"cell": {"a": 6.218, "c": 3.694}, "sites": [["Ag", "1a", 0, 0, 0], ["Ca", "1b", "1/3", "2/3", 0.398], ["La", "1c", "2/3", "1/3", 0.8902], ["F", "3d", 0.0885, 0.6808, 0.8964], ["F", "3d", 0.3902, 0.0828, 0.3924]], "relaxed_in": "r²SCAN", "starting_structure": "a calculated one, made by putting other elements into a structure from the Materials Project or the Crystallography Open Database and relaxing it with the learned potential PET-OMat"}, "values": {"net_doping_per_cm3": [1e+18, 1e+19, 1e+20, 1e+21], "seebeck_coefficient_microvolt_per_K": {"300 K": [750, 552, 355, 167], "600 K": [812, 614, 415, 216], "900 K": [843, 645, 446, 247]}, "seebeck_coefficient_with_scattering_by_density_of_states_microvolt_per_K": {"300 K": [675, 476, 279, 91], "600 K": [765, 567, 368, 170], "900 K": [817, 618, 420, 223]}, "seebeck_coefficient_by_axis_microvolt_per_K": {"a": {"300 K": [749, 551, 354, 166], "600 K": [812, 614, 416, 216], "900 K": [838, 640, 441, 241]}, "c": {"300 K": [753, 554, 357, 169], "600 K": [811, 613, 415, 215], "900 K": [852, 653, 455, 257]}}, "conductivity_over_relaxation_time_1e18_per_ohm_m_s": {"300 K": [0.0017, 0.017, 0.16, 1.3], "600 K": [0.00072, 0.0072, 0.071, 0.64], "900 K": [0.00045, 0.0045, 0.044, 0.41]}, "conductivity_over_relaxation_time_by_axis_1e18_per_ohm_m_s": {"a": {"300 K": [0.0016, 0.016, 0.15, 1.2], "600 K": [0.00066, 0.0066, 0.066, 0.59], "900 K": [0.00041, 0.0041, 0.041, 0.38]}, "c": {"300 K": [0.0019, 0.019, 0.19, 1.5], "600 K": [0.00082, 0.0082, 0.081, 0.74], "900 K": [0.00052, 0.0052, 0.051, 0.48]}}, "fermi_level_below_the_valence_band_top_eV": {"300 K": [-0.17, -0.11, -0.05, 0.01], "600 K": [-0.41, -0.3, -0.18, -0.05], "900 K": [-0.67, -0.49, -0.31, -0.13]}, "conductivity_mass_in_electron_masses": {"300 K": [17, 17, 17, 21], "600 K": [39, 39, 40, 44], "900 K": [63, 63, 64, 68]}, "seebeck_mass_in_electron_masses": {"300 K": [7.3, 7.3, 7.3, 7.2], "600 K": [5.9, 5.9, 5.9, 5.5], "900 K": [5.0, 5.0, 5.0, 4.8]}, "highest_power_factor_over_relaxation_time_1e10_W_per_m_K2_s": {"300 K": 3.8, "600 K": 3.0, "900 K": 2.5}, "doping_at_that_power_factor_per_cm3": {"300 K": 8e+20, "600 K": 1e+21, "900 K": 1e+21}, "seebeck_coefficient_at_that_power_factor_microvolt_per_K": {"300 K": 188, "600 K": 216, "900 K": 247}, "gap_of_these_bands_eV": 5.34}, "ground_state": {"method": "r²SCAN", "program": "dft", "energy_above_hull_meV_per_atom": 15, "magnetic_order": "none"}, "notes_on_the_results": {"notes": ["The holes are so heavy that they may hop rather than move in bands, which the calculation assumes.", "The bands are r²SCAN's, corrected by a fit to HSE06's own levels at 56 k-points. Near the edges the fit misses a point that is left out of it by about 7 meV, on average.", "The bands have a gap of 5.34 eV, against a gap of 3.84 eV in r²SCAN with spin–orbit coupling. HSE06 places f bands only roughly, so these results would be unreliable if the narrow f bands of La lay near a band edge, which this calculation doesn't tell.", "Within 0.3 eV of their top, the valence bands have maxima at A (one valley), at A (one valley, 0.22 eV lower) and at a point near k = (0.33, 0.33, 0.1) (2 valleys, in one spin–orbit branch, 0.25 eV lower). Here k is in the reciprocal axes of the conventional cell. Valleys with a barrier of under 15 meV between them count as one. Where the coupling parts the spins, a valley that is named for a point may lie beside it.", "The highest power factor is sought among the dopings of 10¹⁷ to 10²¹ per cm³ that give the coefficient the carriers' own sign, and leave the Fermi level within 0.5 eV of the gap. At 600 and 900 K it is still rising at one of those limits."]}, "run_times": {"this_property": ["r²SCAN+SOC single point with band energies, 3 runs (9 atoms, 72 k-points): from 15 s (bands at 16 k-points) to 24 s (bands at 68 k-points) on 16 vCPUs (Intel Xeon), summing to 59 s.", "r²SCAN+SOC single point with band energies, 2 runs (9 atoms, 72 k-points): 23 s (bands at 3 k-points) and 29 s (bands at 11 k-points) on 4 vCPUs (Intel Xeon).", "Gaussian-process model of a hybrid's correction to the bands, 3 runs: 1 to 2 s each on 4 vCPUs (AMD EPYC), summing to 4 s.", "HSE06+SOC single point with band energies, 2 runs (9 atoms, 36 k-points, light settings): 3.6 min (bands at 20 k-points) and 4.0 min (bands at 25 k-points) on 16 vCPUs (Intel Xeon).", "BoltzTraP2, band interpolation and Boltzmann transport (9 atoms, 12 bands, 105 irreducible k-points): 8 s on 4 vCPUs (AMD EPYC).", "BoltzTraP2, band interpolation and search for valleys (9 atoms, 12 bands, 105 irreducible k-points): 3 s on 4 vCPUs (AMD EPYC).", "Together these used 2.4 vCPU-hours."]}}